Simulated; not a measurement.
{"formula": "Na2CdGe2Se6", "space_group": "Cc", "property": "relaxed structure and ground state", "method": {"name": "rVV10", "program": "VASP 6.6.1", "in_general": "The crystal is relaxed with density functional theory in VASP, a plane-wave PAW code, using rVV10, a nonlocal van der Waals functional, with spin. DFT starts from a learned potential's guess (PET-MAD or PET-OMat) where that lies near the starting structure, and from the starting structure too where the guess goes far. A few collinear magnetic orders are tried wherever a moment survives, and the relaxation keeps the starting symmetry unless such an order lowers it. All this is at 0 K, for perfectly ordered crystals, without zero-point energy, spin–orbit coupling or a Hubbard U. VASP gives the energies, forces and stresses, and our own optimiser moves the atoms and the cell, with the stress corrected for the finite cutoff."}, "structure": {"cell": {"a": 7.594, "b": 13.405, "c": 12.323, "beta": 98.19}, "sites": [["Na", "4a", 0, 0.0037, 0], ["Na", "4a", 0.107, 0.3006, 0.6348], ["Cd", "4a", 0.1659, 0.253, 0.2952], ["Ge", "4a", 0.0504, 0.3589, 0.0124], ["Ge", "4a", 0.3544, 0.0215, 0.763], ["Se", "4a", 0.0792, 0.0601, 0.2727], ["Se", "4a", 0.1316, 0.4321, 0.8438], ["Se", "4a", 0.3196, 0.3467, 0.1371], ["Se", "4a", 0.3341, 0.1881, 0.8211], ["Se", "4a", 0.3732, 0.2892, 0.4869], ["Se", "4a", 0.3887, 0.0054, 0.0694]], "relaxed_in": "rVV10", "starting_structure": "a measured one from the Crystallography Open Database", "before_relaxation": {"space_group": "Cc", "cell": {"a": 7.589, "b": 13.182, "c": 12.069, "beta": 98.83}, "sites": [["Na", "4a", 0, 0.0066, 0], ["Na", "4a", 0.1046, 0.2986, 0.6273], ["Cd", "4a", 0.1699, 0.2499, 0.2908], ["Ge", "4a", 0.0473, 0.3611, 0.0121], ["Ge", "4a", 0.3636, 0.0231, 0.764], ["Se", "4a", 0.0953, 0.0565, 0.2735], ["Se", "4a", 0.1267, 0.4323, 0.845], ["Se", "4a", 0.3107, 0.345, 0.1345], ["Se", "4a", 0.35, 0.1882, 0.82], ["Se", "4a", 0.3757, 0.2842, 0.4832], ["Se", "4a", 0.3901, 0.0022, 0.0713]]}}, "values": {"volume_Å3_per_atom": 28.22, "density_g_per_cm3": 4.16, "formation_energy_eV_per_atom": -0.569, "band_gap_eV": 1.07, "least_direct_gap_eV": 1.07, "magnetic_order": "none"}, "measured": ["Measured at an unlisted temperature: a = 7.589 Å, b = 13.182 Å, c = 12.069 Å and β = 98.83° (Li et al., Dalton Transactions, 2017; COD 7041836). The relaxed volume is 4.1% larger. In the measured cell, the relaxed fractional coordinates put every atom within 0.12 Å of its measured place."], "notes_on_the_results": {"notes": ["Relaxed Na₂CdGe₂Se₆: space group Cc, 22 atoms in the primitive cell, 28.22 Å³ per atom, 4.16 g/cm³", "Neighbours: Na1 has 6 Se at 2.93 to 3.41 Å. Na2 has 5 Se at 2.91 to 3.13 Å. Cd has 4 Se at 2.67 to 2.72 Å [CdSe₄ tetrahedron, angles 94 to 120°]. Ge1 and Ge2 have 4 Se at 2.36 to 2.50 Å [GeSe₄ tetrahedron, angles 97 to 117°]. Se1 and Se3 have 1 Ge at 2.38 Å, 1 Cd at 2.67 to 2.72 Å and 2 Na at 2.95 to 3.41 Å. Se2 and Se6 have 2 Ge at 2.45 to 2.50 Å (103 to 107° apart) and 2 Na at 2.95 to 3.30 Å. Se4 has 1 Ge at 2.36 Å, 1 Cd at 2.70 Å (Ge–Se–Cd 98°) and 1 Na at 3.06 Å. Se5 has 1 Ge at 2.39 Å, 1 Cd at 2.69 Å and 2 Na at 2.91 and 2.93 Å. The shortest Cd–Ge distance is 3.75 Å, Ge–Ge 3.89 Å and Na–Ge 3.92 Å.", "Formation energy: −0.569 eV per atom, from bcc Na (space group Im-3m), hcp Cd (space group P6_3/mmc), Ge (space group Fd-3m) and trigonal Se (space group P3_121).", "Magnetism: no moments survive from a start with parallel spins.", "Band gap (rVV10): 1.07 eV, direct, at Γ."]}, "run_times": {"this_calculation": ["The learned potential PET-MAD, first guess at the structure, which DFT may not use (22 atoms): 14 s on 4 vCPUs (AMD EPYC).", "VASP, rVV10 single point, 2 runs (22 atoms): 69 s (12 k-points, spin-polarised, light settings) and 2.8 min (40 k-points) on 32 vCPUs (AMD EPYC).", "The learned potential PET-OMat, finite-difference Hessian to precondition DFT's relaxation (22 atoms): 14 s on 4 vCPUs (AMD EPYC).", "VASP, rVV10 relaxation (22 atoms, 12 k-points, 4 steps): 4.7 min on 32 vCPUs (AMD EPYC).", "VASP, rVV10 single point with band energies (22 atoms, 18 k-points, bands at 50 k-points): 3.6 min on 32 vCPUs (AMD EPYC).", "Together these used 6.6 vCPU-hours."]}}